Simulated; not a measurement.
{"formula": "YCu4Al", "space_group": "Cmmm", "property": "orbital make-up of the electronic states", "method": {"name": "r²SCAN, with Löwdin's projections of the states", "program": "our DFT code", "known_error": "In our tests on 61 crystals, our DFT code and VASP agreed within 0.05 eV on a centre and 1 point on a share nine times in ten, but another choice of orbitals often changes a share by 10 to 60% of itself, and typically moves a centre by 0.1 eV, or by 0.3 for an early metal's d and 0.7 for a metal's p."}, "notes": ["Our DFT code projects the states on free atoms' orbitals, made orthogonal by Löwdin's method, and our own script averages over energy, so counts and shares are approximate.", "A shell's centre is the mean energy of the middle 80% of its filled states, over all its element's atoms, and its marks are the means around their 10% and 90% points. Its count includes its share of the bonds, so a formally empty shell has one too.", "Energies are from the Fermi level, and states are counted down to −12 eV, or −17 for Y 4d and Al 3p. A shell may have gaps between its marks, so its centre is a mean and needn't be a level. Weight in a distant band can pull a mark far out, and the centre too.", "Densities of states are of both spins, and are converged to about 5%, except beside narrow peaks and in dips. Those at the Fermi level are averaged over about 0.1 eV, so beside a steep edge they take in its tail.", "The rest of the states lies in shells that aren't named, such as most elements' outer s, or in no orbital, as between the atoms. Most metals' empty p shells aren't projected on, so their neighbours' counts and shares take in part of that weight.", "The d shell of Y is wide enough to take in part of the neighbours' states, so its weight in the filled states and at the Fermi level can be too high."], "caution": "The crystal's structure or ground state is in some doubt; see the notes after the results.", "structure": {"cell": {"a": 5.076, "b": 8.654, "c": 4.117}, "sites": [["Y", "2a", 0, 0, 0], ["Cu", "4f", 0.25, 0.25, 0.5], ["Cu", "4i", 0, 0.3326, 0], ["Al", "2c", 0.5, 0, 0.5]], "relaxed_in": "r²SCAN", "starting_structure": "a calculated one, made by putting other elements into a structure from the Materials Project or the Crystallography Open Database and relaxing it with the learned potential PET-OMat"}, "values": {"filled_shells": {"Y 4d": {"electrons_per_atom": 2.3, "centre_eV": -2.44, "lower_mark_eV": -5.8, "upper_mark_eV": -0.3}, "Cu 3d": {"electrons_per_atom": 9.7, "centre_eV": -3.28, "lower_mark_eV": -4.4, "upper_mark_eV": -2.3}, "Al 3p": {"electrons_per_atom": 2.8, "centre_eV": -3.16, "lower_mark_eV": -6.2, "upper_mark_eV": -0.4}}, "states_at_the_fermi_level_per_eV_per_atom": 0.46, "mean_states_per_eV_per_atom_in_ranges_from_the_fermi_level": {"−1.5 to 0 eV": 0.46, "−0.3 to 0 eV": 0.49, "0 to 0.3 eV": 0.49, "0 to 1.5 eV": 0.38}, "shares_at_the_fermi_level_percent": {"Y 4d": 32, "Al 3p": 22, "Cu 3d": 17, "the rest": 30}, "states_at_the_fermi_level_per_eV_per_atom_of_its_element": {"Y 4d": 0.88, "Cu 3d": 0.12, "Al 3p": 0.61}}, "ground_state": {"method": "r²SCAN", "program": "our DFT code", "energy_above_hull_meV_per_atom": 0, "magnetic_order": "none"}, "notes_on_the_results": {"notes": ["Within 1.5 eV of the Fermi level the density of states, per eV and atom and averaged over about 0.1 eV, is highest (0.57) at −0.50 eV. Within 1.5 eV of the Fermi level it is lowest (0.32) at the upper end of that range.", "The remaining notes are on the crystal's structure and ground state.", "Learned potentials relaxed some other structures of this formula and put them higher, and DFT didn't calculate them, so one may still be lower."]}, "run_times": {"this_property": ["Our DFT code, r²SCAN single point with density of states (6 atoms, 576 k-points, 3,600-point k-mesh for the density of states): 15 s on 16 vCPUs (AMD EPYC)."]}}